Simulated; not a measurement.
{"formula": "Rh2CrSb", "space_group": "I4/mmm", "property": "Mössbauer parameters", "of": {"nucleus": "121Sb"}, "method": {"name": "r²SCAN", "program": "dft", "known_error": "In our tests its isomer shifts missed 16 measured ones by 0.5 mm/s on average, and its quadrupole couplings missed 83 measured ones of various elements, three of them Sb's, by 10% in the median."}, "notes": ["The parameters are for atoms at rest. Velocities are for the γ ray of 37.13 keV. The coupling is eQVzz, for the ground level's tabulated quadrupole moment Q of −543 mb (Stone, IAEA, INDC(NDS)-0833, 2021).", "The hyperfine field rests on the calculated magnetic order, leaves out its orbital and dipolar parts, and isn't given as a value. At Sb in Pd₂MnSb it was 15% too large (Phys. Rev. C 13, OSTI 7362589).", "The isomer shift is against InSb, from the density at the nucleus by a straight line that is fitted to the measured shifts of 16 sites. In our tests that line put InSb itself at +0.47 mm/s, and not at zero. How well it ranks similar crystals hasn't been tested.", "Spin–orbit coupling is left out, which can move the gradients at and beside Sb. In our tests it moved some heavy elements' by next to nothing, and Bi's in Bi₂Se₃ by over half.", "The gradients are those of the magnetic state, whose order, uneven filling of the orbitals or slight distortion can give a site a gradient or an asymmetry that the structure's symmetry forbids.", "The remaining notes are on the crystal's structure and ground state.", "r²SCAN can give a metal moments that are too large, or that the real one lacks, and can choose the wrong order."], "caution": "Some of these results are doubtful; see the notes after them.", "structure": {"cell": {"a": 4.101, "c": 7.251}, "sites": [["Rh", "4d", 0, 0.5, 0.25], ["Cr", "2a", 0, 0, 0], ["Sb", "2b", 0, 0, 0.5]], "relaxed_in": "r²SCAN", "starting_structure": "a calculated one from the Alexandria database"}, "values": {"sites": {"Sb": {"isomer_shift_mm_per_s": 3.15, "quadrupole_coupling_mm_per_s": 0.13, "contact_hyperfine_field_T": null}}}, "ground_state": {"method": "r²SCAN", "program": "dft", "energy_above_hull_meV_per_atom": 0, "magnetic_order": "antiferromagnetic"}, "notes_on_the_results": {"notes": ["At Sb, a coarser mesh of k-points changes the quadrupole coupling by 0.05 mm/s.", "So its gradient, in 10²¹ V/m², isn't given as a value: Vzz = −0.29 along c and η = 0.", "At Sb the calculation gives a contact hyperfine field of size 1.9 T.", "By Löwdin's projections, Sb's valence shell holds 1.47 s and 3.39 p electrons, of which the p orbital along the axis of Vzz holds 1.13 electrons, and the two across it 1.13 each on average. These counts move charge from anions to cations, so they compare only between sites with like neighbours, and to about 0.03 electron. In our tests an imbalance of under 0.2 electron followed the gradient poorly. In a few test crystals an s electron was worth about −19 mm/s of shift, and a p electron +1."]}, "run_times": {"this_property": ["r²SCAN single point with electric field gradients, 2 runs (8 atoms, spin-polarised): 16 s (1,452 k-points) and 36 s (3,136 k-points) on 16 vCPUs (AMD EPYC).", "r²SCAN single point (8 atoms, 720 k-points, spin-polarised): 41 s on 4 vCPUs (AMD EPYC).", "Together these used 17 vCPU-minutes."]}}